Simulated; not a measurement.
{"formula": "In3AlSb4", "space_group": "P-43m", "property": "core-level binding energy in X-ray photoemission", "of": {"line": "In 3d5/2"}, "method": {"name": "HSE06 without the valence electrons' spin–orbit coupling, with a core electron taken out of one atom in a supercell of 32 atoms, and the valence electrons relaxed (ΔSCF)", "program": "dft", "known_error": "In our tests without moments, this calculation in HSE06 put 15 measured lines of elements past Ti too low by 0.4 to 2.8 eV, so only differences between one element's crystals should be set against measurements."}, "notes": ["The hole leaves the supercell charged. The DFT code adds 0.15 eV for its periodic images, with the electrons' permittivity of 13.3 that it gives in r²SCAN.", "Counted from the valence band's top, an energy tells as much of that top as of the atom's charge, and a spectrum that is counted from the Fermi level would lie higher.", "If the valence band's top is mainly of the p states of Sb, spin–orbit coupling would raise it, and the energy with it, by tenths of an eV.", "The energies are the calculation's own, with no measured line to set their scale. In the supercell, the DFT code's search for a lower state of the electrons was off. Satellites, vibrations and surfaces are left out.", "The remaining notes are on the crystal's structure and ground state.", "Without spin–orbit coupling, a narrow gap in r²SCAN+rVV10 of a compound of Sb, Te, Hg or Tl can be too wide as well as too narrow.", "With spin–orbit coupling a gap in r²SCAN+rVV10 is usually too narrow, so it needn't be nearer the real one than the gap without."], "values": {"binding_energy_from_the_valence_band_top_eV": 441.44, "counted_from": "the valence band's top"}, "structure": {"cell": {"a": 6.427}, "sites": [["In", "3c", 0, 0.5, 0.5], ["Al", "1a", 0, 0, 0], ["Sb", "4e", 0.2415, 0.2415, 0.2415]], "relaxed_in": "r²SCAN+rVV10", "starting_structure": "an ordered model of a disordered alloy, made by putting other elements into a structure from the Materials Project or the Crystallography Open Database and relaxing it with the learned potential PET-OMat"}, "ground_state": {"method": "r²SCAN+rVV10", "program": "dft", "energy_above_hull_meV_per_atom": 6, "magnetic_order": "none"}, "notes_on_the_results": {"notes": ["The same calculation in plain r²SCAN gives 443.96 eV. Part of that difference is the core's own, and alike in all of the element's crystals.", "The remaining notes are on the crystal's structure and ground state.", "Another structure of this formula, one built by analogy with a form of In₃GaSb₄, in space group I-42m, lies 5 meV per atom below the crystal."]}, "run_times": {"this_property": ["HSE06 single point (8 atoms, 32 k-points): 14 s on 16 vCPUs (AMD EPYC).", "r²SCAN DFPT permittivity and Born charges with their ground state (8 atoms, 128 k-points, further k-points of its own for the field's response): 32 s on 16 vCPUs (AMD EPYC).", "pydefect, image-charge correction: 2 s on 4 vCPUs (AMD EPYC).", "HSE06 ΔSCF core-level binding energy from a ground state and a spin-polarised core-hole run (32 atoms, 2×2×2 k-mesh): 7.2 min on 32 vCPUs (AMD EPYC).", "r²SCAN+rVV10 single point (8 atoms, 32 k-points): 5 s on 4 vCPUs (AMD EPYC).", "r²SCAN single point (8 atoms, 32 k-points): 7 s on 4 vCPUs (AMD EPYC).", "r²SCAN ΔSCF core-level binding energy from a ground state and a spin-polarised core-hole run (32 atoms, 2×2×2 k-mesh): 43 s on 16 vCPUs (AMD EPYC).", "Together these used 4.2 vCPU-hours."]}}